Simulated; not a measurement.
{"formula": "PbF2", "space_group": "Fm-3m", "property": "the electronic and static permittivities, Born charges and optical vibrations at Γ", "method": {"name": "the dielectric response, starting from the crystal as relaxed in RPBE", "program": "our DFT code", "run_in": "RPBE", "as_run": ["Our DFT code calculated the response to a field and the vibrations at Γ by perturbation theory in RPBE, for the relaxed crystal."], "by_quantity": ["birefringence: RPBE, of the electrons alone, at long wavelengths; in size", "refractive index: RPBE, of the electrons alone, at long wavelengths"], "in_general": "Perturbation theory gives the electronic permittivity and, except in most magnets, the Born charges. Where it can't take the ground state's functional, another stands in. Harmonic vibrations give the ions' part. Against measurements, r²SCAN's electronic permittivity was typically 5% off (HSE06's 2%), at worst 31% high or 66% low, and the top frequency 3%. Across 120 crystals, r²SCAN's static permittivity was typically 4% off below 20, and 21% above. Our DFT code gives the electrons' response and force constants. A repeat uses VASP. Our own scripts take slopes where runs give only forces or Berry phases, impose symmetry and sum rules, find the modes, and apply Gonze and Lee's formulas."}, "notes": ["Our DFT code calculated the response to a field and the vibrations at Γ by perturbation theory in RPBE, for the relaxed crystal."], "values": {"electronic_permittivity": 3.2, "static_permittivity": 59.8, "refractive_index": 1.788, "birefringence": 0, "lowest_optical_vibration_at_Γ_in_cm⁻¹": 69, "highest_vibration_at_Γ_without_the_longitudinal_shift_in_cm⁻¹": 224, "highest_vibration_at_Γ_with_the_longitudinal_shift_in_cm⁻¹": 297}, "structure": {"cell": {"a": 6.099}, "sites": [["Pb", "4a", 0, 0, 0], ["F", "8c", 0.25, 0.25, 0.25]], "relaxed_in": "RPBE", "starting_structure": "a measured one from the Crystallography Open Database"}, "notes_on_the_results": {"notes": ["Electronic permittivity ε∞, with the ions held: 3.20. Well below the gap and above the vibrations, the mean gives a refractive index of 1.788.", "Born charges in e, as means over directions: Pb +3.14, F −1.57.", "Static permittivity, with the ions free and the cell held: 59.8. The ions' part comes from the vibration at 69 cm⁻¹, whose kinetic energy is 85% F and 15% Pb.", "Optical vibrations at Γ, without the longitudinal shift, in cm⁻¹: 69* (×3), 224 (×3). Those marked * are infrared-active. The lowest one's kinetic energy is 85% F and 15% Pb, and the highest one's 100% F. With the field that a long polar wave brings, the highest frequency in any direction is 297 cm⁻¹, and that vibration's kinetic energy is 85% F and 15% Pb."]}, "run_times": {"this_calculation": ["Our DFT code, RPBE DFPT Γ-point phonons, permittivity and Born charges with their ground state (3 atoms, 6×6×6 k-mesh): 8 s on 4 vCPUs (Intel Xeon)."]}}